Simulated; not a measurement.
{"formula": "Fe4Pd15Cu", "space_group": "P4/mmm", "property": "magnetocrystalline anisotropy and orbital moments", "method": {"name": "r²SCAN with spin–orbit coupling, in the projected form, by second variation, summed by tetrahedra", "program": "dft", "known_error": "On 20 ferromagnetic metals in our tests, given their measured structures and orders, it had the measured easy direction for 16 and the anisotropy constant within a factor of two for 10, but another order can reverse its sign. r²SCAN has no unique form for spins that can tilt. On 60 random magnets with small cells, in the DFT code but with smearing, older PAW data and coarser k-meshes, the spin–orbit part in its multicollinear form, which we trust less, differed from the projected form's by a median of 21%, and had the other sign for 6. In the projected form, second variation came within 10% of self-consistent runs for 56 of the 58 of those that had both."}, "notes": ["The anisotropy is for 0 K, and includes the dipolar energy. We haven't tested the orbital moments against measurements.", "An element's sites are numbered as they come in the structure.", "The remaining notes are on the crystal's structure and ground state.", "r²SCAN puts the magnetic metals Cr, Fe and Co too low in energy beside many of their compounds, so one that has been made can seem unstable, most of all where that element is among its competing phases.", "r²SCAN can give a metal moments that are too large, or that the real one lacks, and can choose the wrong order."], "values": {"anisotropy_constant_MJ_per_m3": -0.24, "anisotropy_energy_meV_per_magnetic_atom": -0.11, "easy_plane_at_right_angles_to": "c", "direction_is_clear_of_the_k_point_error": true, "field_that_turns_it_out_of_the_plane_T": 0.79, "spin_magnetisation_T": 0.76, "orbital_moments_μB": {"spins along c": {"Fe1": 0.067, "Fe2": 0.067, "Pd1": 0.034, "Pd2": 0.035, "Pd3": 0.035, "Pd4": 0.037, "Pd5": 0.032, "Pd6": 0.034}, "spins along a": {"Fe1": 0.064, "Fe2": 0.066, "Pd1": 0.037, "Pd2": 0.036, "Pd3": 0.032, "Pd4": 0.035, "Pd5": 0.034, "Pd6": 0.036}}}, "structure": {"cell": {"a": 3.858, "c": 19.266}, "sites": [["Fe", "2g", 0, 0, 0.1969], ["Fe", "2g", 0, 0, 0.3996], ["Pd", "1c", 0.5, 0.5, 0], ["Pd", "2e", 0, 0.5, 0.5], ["Pd", "2h", 0.5, 0.5, 0.2003], ["Pd", "2h", 0.5, 0.5, 0.3999], ["Pd", "4i", 0, 0.5, 0.1008], ["Pd", "4i", 0, 0.5, 0.2999], ["Cu", "1a", 0, 0, 0]], "relaxed_in": "r²SCAN", "starting_structure": "a calculated one from the Alexandria database"}, "ground_state": {"method": "r²SCAN", "program": "dft", "energy_above_hull_meV_per_atom": 18, "magnetic_order": "ferromagnetic"}, "notes_on_the_results": {"notes": ["Spin–orbit coupling is added to the collinear state by second variation. In r²SCAN the spin moments within atomic spheres are Fe1 3.55, Fe2 3.56, Pd1 0.29, Pd2 0.36, Pd3 0.36, Pd4 0.36, Pd5 0.34, Pd6 0.36 μB. The magnetic atoms are taken to be those of Fe1 and Fe2.", "The spins lie in the plane at right angles to c. Along c they cost 0.107 meV per magnetic atom more, so K = −0.239 MJ/m³, to within about 0.036 from the k-points and how they are summed.", "In meV per magnetic atom, the energy along a less that along c is made of −0.080 from spin–orbit coupling in second variation with smearing, −0.011 from removing the smearing and −0.016 from the dipolar fields between the atoms (without a sample's shape). Half the change in each element's spin–orbit energy is Fe +0.016, Pd −0.093, Cu −0.002. That splits what two elements cause together equally between them, and would add up to the first part if second order were exact.", "Orbital moments are means over a site's atoms, projected on orthogonalised (Löwdin) atomic orbitals, in second variation, and positive where parallel to the atom's spin.", "As a magnet it has no easy axis, and so no magnetic hardness.", "The dipolar part is summed over the spin density of the run without spin–orbit coupling. It leaves out each atom's field on itself, taking an atom to be all the points that lie nearest to it.", "In its projected form, r²SCAN sees the spin density only along the direction that is being tested, so a tilt of the spins away from that direction has no exchange field.", "The finest k-mesh has 1,296 points. The directions' energies are summed on it by tetrahedra, which have no smearing but converge more slowly with the k-mesh. The density, the spin and orbital moments and the elements' shares have a Gaussian smearing of 0.1 eV. The PAW data and the cutoff, of 561 eV, are the defaults of the DFT code."]}, "run_times": {"this_property": ["r²SCAN single point (20 atoms, 162 k-points, spin-polarised): 34 s on 8 vCPUs (Intel Xeon).", "NumPy and SciPy, dipolar sum over the spin density: 11 s on 8 vCPUs (Intel Xeon).", "r²SCAN single point with force-theorem magnetic anisotropy, continued from the converged state, 2 runs (20 atoms, 162 k-points, spin-polarised): 2.4 min and 6.6 min (1,296-point k-mesh for the non-self-consistent bands) on 8 vCPUs (Intel Xeon).", "Together these used 79 vCPU-minutes."]}}